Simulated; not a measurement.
{"formula": "Hf2As2TeS", "space_group": "Imm2", "property": "plasma frequency and Fermi velocity", "method": {"name": "r²SCAN", "program": "The DFT code and BoltzTraP2 26.3.1", "known_error": "In our tests on 28 metals, its plasma frequencies missed the measured ones by 13% in the median and were mostly too high, most of all in the magnets Fe and FeSn, at 1.7 and 2.6 times the measured."}, "notes": ["BoltzTraP2 interpolated the bands from 5503 irreducible k-points. The sums over the Fermi surface are at 300 K, without spin–orbit coupling. The plasma frequency is Drude's, unscreened. All electrons are taken to have one mean free path λ, which isn't calculated. Correlations that make electrons heavier are left out."], "caution": "Some of these results are doubtful; see the notes after them.", "values": {"plasma_frequency_eV": 0.81, "rms_fermi_velocity_1e5_m_per_s": 2.78, "resistivity_times_mean_free_path_1e-16_ohm_m2": 242, "lowest_plasma_frequency_eV": 0.56, "highest_plasma_frequency_eV": 1.15, "resistivity_times_mean_free_path_along_best_axis_1e-16_ohm_m2": 139, "resistivity_times_mean_free_path_along_worst_axis_1e-16_ohm_m2": 404}, "structure": {"cell": {"a": 3.655, "b": 5.295, "c": 12.919}, "sites": [["Hf", "2a", 0, 0, 0], ["Hf", "2a", 0, 0, 0.255], ["As", "4d", 0, 0.239, 0.6241], ["Te", "2b", 0, 0.5, 0.3322], ["S", "2b", 0, 0.5, 0.907]], "relaxed_in": "r²SCAN", "starting_structure": "a calculated one from the Open Quantum Materials Database"}, "ground_state": {"method": "r²SCAN", "program": "dft", "energy_above_hull_meV_per_atom": 99, "magnetic_order": "none"}, "notes_on_the_results": {"notes": ["The plasma frequency is 1.15 eV along a, 0.58 along c and 0.56 along b, with a root mean square of 0.81. On their own k-mesh, these sums have 0.068 states per eV and atom at the Fermi level.", "The resistivity times λ is 139 × 10⁻¹⁶ Ω m² along a, 369 along b and 404 along c, with a harmonic mean of 242.", "In this method it has few carriers, whose number rests on a slight overlap of the bands, so these figures are only rough.", "The remaining notes are on the crystal's structure and ground state.", "The ground state's bands, in r²SCAN, touch or overlap only slightly, and that functional can close a real gap."]}, "run_times": {"this_property": ["r²SCAN single point with band energies (6 atoms, 432 k-points, bands at 105 k-points): 22 s on 4 vCPUs (Intel Xeon).", "r²SCAN single point with band energies, 10 runs (6 atoms, 432 k-points): from 11 s (bands at 308 k-points) to 39 s (bands at 1,835 k-points) on 16 vCPUs (AMD EPYC), summing to 4.0 min.", "BoltzTraP2, band interpolation and Boltzmann transport, 4 runs (6 atoms): from 3 s (4 bands, 105 irreducible k-points) to 22 s (5 bands, 1,874 irreducible k-points) on 4 vCPUs (AMD EPYC), summing to 35 s.", "BoltzTraP2, band interpolation and Boltzmann transport (6 atoms, 5 bands, 5,503 irreducible k-points): 90 s on 32 vCPUs (AMD EPYC).", "Together these used 1.9 vCPU-hours."]}}